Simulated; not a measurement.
{"formula": "AgPSe4", "space_group": "C2/c", "property": "electric field gradients and quadrupole couplings", "method": {"name": "r²SCAN+rVV10", "program": "dft", "known_error": "In our tests on 74 crystals, 83 quadrupole couplings of various elements lay typically 10% from the measured ones, and within 25% four times in five, though small ones can be far off."}, "notes": ["The gradients are for atoms at rest. Vzz is the tensor's principal value of largest size. A site's number counts its element's sites in the structure's order.", "The remaining notes are on the crystal's structure and ground state.", "r²SCAN+rVV10 puts Cu's and Ag's filled d levels too high, so such a compound's gap is typically 0.6 to 1.1 eV too narrow, and can close."], "structure": {"cell": {"a": 7.365, "b": 17.602, "c": 5.773, "beta": 117.87}, "sites": [["Ag", "4e", 0, 0.1703, 0.25], ["P", "4e", 0, 0.6317, 0.25], ["Se", "8f", 0.1766, 0.2889, 0.1037], ["Se", "8f", 0.2039, 0.4288, 0.6475]], "relaxed_in": "r²SCAN+rVV10", "starting_structure": "a calculated one from the Alexandria database"}, "values": {"sites": {"Ag": {"Vzz_1e21_V_per_m2": 8.72, "asymmetry": 0.4, "Vzz_axis": "at 82° to its shortest bond (to Se)"}, "P": {"Vzz_1e21_V_per_m2": -4.62, "asymmetry": 0.58}, "Se1": {"Vzz_1e21_V_per_m2": -53.4, "asymmetry": 0.56}, "Se2": {"Vzz_1e21_V_per_m2": 45.4, "asymmetry": 0.24}}}, "ground_state": {"method": "r²SCAN+rVV10", "program": "dft", "energy_above_hull_meV_per_atom": 99, "magnetic_order": "none"}, "notes_on_the_results": {"notes": ["By Löwdin's projections, Ag's d orbitals hold 9.89 electrons, and dxy + dx²−y² − (dxz + dyz)/2 − dz² is −0.04, with z along the axis of Vzz. These counts move charge from anions to cations, so they compare only between sites with like neighbours, and to about 0.03 electron. A positive imbalance makes Vzz more positive, but uneven p orbitals, which aren't counted, often outweigh it."]}, "run_times": {"this_property": ["r²SCAN+rVV10 single point with electric field gradients (12 atoms, 135 k-points): 12 s on 16 vCPUs (AMD EPYC).", "r²SCAN+rVV10 single point (12 atoms, 135 k-points): 19 s on 16 vCPUs (AMD EPYC).", "Together these used 8.3 vCPU-minutes."]}}